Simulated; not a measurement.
{"formula": "Tl3Ce2NdS6", "space_group": "C2/m", "property": "relaxed structure and formation energy", "method": {"name": "r²SCAN+rVV10", "program": "our DFT code", "known_error": "On compounds with a large volume per atom in our tests, it missed measured formation enthalpies by 0.06 eV per atom and volumes by 1.7% on average. Its competing phases and elements may have used any of our builds. Put on one zero, their energies agreed within 0.13 meV per atom in nine of ten, but about one magnetic run in fifty ended in another state."}, "notes": ["A learned potential took the relaxation's first steps, and DFT finished it. No distortion of lower symmetry was looked for, except any that an order of spins or orbitals brings, so the crystal may be unstable against one.", "The hull is built from a list of measured and predicted phases of these elements, in the same method. Most of those were relaxed by a learned potential and then loosely by DFT, which in a few left the potential's cell as it was.", "A label such as Tl1 counts that element's sites, in the structure's order.", "Our list of phases has no other structure of this formula, so none was compared.", "Nd is calculated as trivalent, with its 4f electrons held in the core, so their moment and levels are left out. Its PAW file is pslibrary's, regenerated with an added f projector that was set by agreement with VASP.", "Holding 4f in the core leaves false steps in formation energy from one lanthanide to the next. The energy above the hull mostly cancels these steps. r²SCAN leaves the 4f electron of trivalent Ce at the Fermi level, which can make an insulator a metal. A partly filled 4f shell has several states in r²SCAN, and a calculation can end in one that is up to 0.1 eV per atom above the lowest. A frozen 4f shell overstates the lanthanides' contraction. In our r²SCAN tests against measured cells, insulators' volumes were typically 2% too large with Pr or Nd and 1 to 2% too small with Dy to Tm, against 0.5% too large with Y, La or Lu.", "r²SCAN+rVV10 can choose the wrong magnetic order, or give one to a crystal that really has none.", "The moment on Ce is the spin alone, without the orbital moment, which opposes the spin and is usually larger."], "caution": "Some of these results are doubtful; see the notes after them.", "structure": {"cell": {"a": 7.238, "b": 12.537, "c": 7.78, "beta": 108.07}, "sites": [["Tl", "2a", 0, 0, 0], ["Tl", "4g", 0, 0.3334, 0], ["Ce", "4h", 0, 0.1667, 0.5], ["Nd", "2d", 0, 0.5, 0.5], ["S", "4i", 0.2368, 0, 0.707], ["S", "8j", 0.235, 0.3339, 0.7066]], "relaxed_in": "r²SCAN+rVV10", "before_relaxation": {"source": "a calculated one from the Alexandria database", "space_group": "C2/m", "cell": {"a": 7.261, "b": 12.577, "c": 7.862, "beta": 107.93}, "sites": [["Tl", "2a", 0, 0, 0], ["Tl", "4g", 0, 0.3343, 0], ["Ce", "4h", 0, 0.1668, 0.5], ["Nd", "2d", 0, 0.5, 0.5], ["S", "4i", 0.2326, 0, 0.702], ["S", "8j", 0.2349, 0.3327, 0.7025]]}}, "values": {"formation_energy_eV_per_atom": -1.679, "energy_above_hull_meV_per_atom": 0, "band_gap_eV": 0.81, "gap_is_direct": false, "least_direct_gap_eV": 0.83, "density_g_per_cm3": 6.09, "volume_Å3_per_atom": 27.97, "magnetic_order_without_the_4f_moments_of_Nd": "ferromagnetic", "kind_of_order_is_decided_in_this_method": false, "net_moment_without_the_4f_moments_of_Nd_μB_per_formula_unit": 2.0, "dimensions_of_bonding": 3, "is_polar": false, "nearest_neighbours_Å": {"Nd–S": 2.85, "Ce–S": 2.86, "Tl–S": 3.24}, "neighbours": {"Tl1": "6 S (4 at 3.24 and 2 at 3.25 Å) [TlS₆ octahedron, angles 80 to 100°]", "Tl2": "6 S (4 at 3.24 and 2 at 3.25 Å) [TlS₆ octahedron, angles 80 to 100°]", "Ce": "6 S at 2.86 Å [CeS₆ octahedron, angles 86 to 94°]", "Nd": "6 S at 2.85 Å [NdS₆ octahedron, angles 86 to 94°]", "S1": "1 Nd at 2.85 Å, 2 Ce at 2.86 Å and 3 Tl (2 at 3.24 and 1 at 3.25 Å)", "S2": "1 Nd at 2.85 Å, 2 Ce at 2.86 Å and 3 Tl (2 at 3.24 and 1 at 3.25 Å)"}, "lowest_mixture_of_other_formulas": [{"formula": "TlCeS2", "space_group": "R-3m", "share_of_atoms": 0.667, "formation_energy_eV_per_atom": -1.677, "structure_is_by_analogy": true}, {"formula": "TlNdS2", "space_group": "R-3m", "share_of_atoms": 0.333, "formation_energy_eV_per_atom": -1.681, "structure_is_from": "the Materials Project"}], "energy_above_that_mixture_meV_per_atom": 0}, "notes_on_the_results": {"notes": ["Another state ties with parallel spins, which are shown by convention.", "Through its 6 S, each Tl shares edges with 6 Tl, 4 Ce and 2 Nd, and corners with 4 Ce and 2 Nd. Through its 6 S, Ce shares edges with 6 Tl, 3 Ce and 3 Nd, and corners with 6 Tl. Through its 6 S, Nd shares edges with 6 Tl and 6 Ce, and corners with 6 Tl.", "The formation energy is relative to hcp Tl, fcc Ce, double hcp Nd and orthorhombic S₈.", "The magnetic order is undecided, since the lowest states are too close to rank with confidence.", "The gap depends on the order: in r²SCAN+rVV10 and on the same k-points, another state, with opposed spins and no net moment, has a gap that is 0.13 eV wider.", "The band gap is indirect, from the zone-boundary point k = (0, 0, 0.5) to a point near k = (0.32, 0, −0.32). Both edges of the gap belong to the majority spin. The least direct gap within one spin lies at a point near k = (0.24, 0, −0.31). The calculation leaves out spin–orbit coupling, which may narrow or close its gap. In our tests on 202 insulators with thallium, it took 0.15 eV off the gap in the median, and up to 1.0. Here k is in the reciprocal axes of the conventional cell.", "Its bands and formation energy have no values with spin–orbit coupling, since VASP, which has to add it for this crystal, doesn't find our DFT code's gap, or its lack of one.", "Beside the open 4f shell of trivalent Ce, the gap in r²SCAN+rVV10 usually opens at the 4f levels, and one of this size was typically a third of HSE06's in our tests."]}, "run_times": {"relaxation_and_ground_state": ["The learned potential PET-OMat, first guess at the structure, which DFT may not use (12 atoms): 7 s on 4 vCPUs (AMD EPYC).", "Our DFT code, r²SCAN+rVV10 single point (12 atoms, 30 k-points, spin-polarised): 3.3 min on 4 vCPUs (Intel Xeon).", "Our DFT code, r²SCAN+rVV10 single point, 10 runs (spin-polarised): from 32 s to 3.6 min (both of those: 12 atoms, 63 k-points, light settings) on 16 vCPUs (Intel Xeon), summing to 14 min.", "Our DFT code, r²SCAN+rVV10 relaxation, with its SCF unconverged (12 atoms, 4×4×4 k-mesh, spin-polarised): 2.4 min on 16 vCPUs (Intel Xeon).", "Our DFT code, r²SCAN+rVV10 relaxation, 4 runs (spin-polarised): from 1.9 min (12 atoms, 5×5×5 k-mesh, 2 steps) to 3.9 min (12 atoms, 4×4×4 k-mesh, 6 steps) on 16 vCPUs, summing to 12 min.", "Our DFT code, r²SCAN+rVV10 single point (12 atoms, 63 k-points, light settings): 23 s on 4 vCPUs (Intel Xeon).", "Our DFT code, r²SCAN+rVV10 single point, 5 runs (spin-polarised, light settings): from 14 s (24 atoms, 32 k-points) to 81 s (48 atoms, 16 k-points) on 16 vCPUs, summing to 3.0 min.", "Our DFT code, r²SCAN+rVV10 single point with band energies, 3 runs (12 atoms, 120 k-points, spin-polarised): from 36 s (bands at 10 k-points) to 3.3 min (bands at 138 k-points) on 16 vCPUs, summing to 4.6 min."]}}